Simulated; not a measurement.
{"formula": "MgMn5I12", "space_group": "C2/m", "property": "magnetic ground state among collinear orders", "method": {"name": "r²SCAN+U+rVV10 (U = 1.7 eV on Mn)", "program": "dft", "known_error": "On oxides and halides with a U in our tests, it told rightly whether a magnet has a net moment or is an antiferromagnet in 158 of 184, missed measured ordered moments by 0.3 μB on average, and gave an order to 10 of 11 that really have none. Its competing phases and elements may have used any of our builds. Put on one zero, their energies agreed within 0.13 meV per atom in nine of ten, but about one magnetic run in fifty ended in another state."}, "notes": ["The moments are spins alone, and a site's is that within a sphere whose radius is about 0.4 of its atom's shortest bond.", "A label such as Mn1 counts that element's sites, in the structure's order.", "The values with spin–orbit coupling rest on a further run, with no atom moved and the spins started along c. All the others leave it out.", "In our tests on five chlorides and bromides, the gap in r²SCAN with a U was up to 1.5 eV too narrow.", "With spin–orbit coupling a gap in r²SCAN+U+rVV10 is usually too narrow, so it needn't be nearer the real one than the gap without."], "caution": "Some of these results are doubtful; see the notes after them.", "structure": {"cell": {"a": 7.18, "b": 12.439, "c": 13.928, "beta": 99.89}, "sites": [["Mg", "2a", 0, 0, 0], ["Mn", "2d", 0, 0.5, 0.5], ["Mn", "4g", 0, 0.3333, 0], ["Mn", "4h", 0, 0.1667, 0.5], ["I", "4i", 0.1262, 0, 0.3785], ["I", "4i", 0.293, 0, 0.8784], ["I", "8j", 0.1262, 0.3333, 0.3785], ["I", "8j", 0.2073, 0.1668, 0.1216]], "relaxed_in": "r²SCAN+U+rVV10 (U = 1.7 eV on Mn)", "starting_structure": "a guess, made by putting other elements into another crystal's structure, and relaxing or resizing it with learned potentials"}, "values": {"magnetic_order": "ferrimagnetic", "kind_of_order_is_decided_in_this_method": false, "net_moment_μB_per_formula_unit": 5.0, "magnetisation_T": 0.095, "site_moments_μB": {"Mn1": 4.63, "Mn2": -4.63, "Mn3": 4.63, "I1": 0.06, "I2": -0.04, "I3": 0.06, "I4": -0.04}, "with_spin_orbit": {"sizes_of_spin_moments_μB": {"Mn": 4.63}, "net_spin_moment_μB_per_formula_unit": 5.0}, "without_it_on_the_same_k_points": {"sizes_of_spin_moments_μB": {"Mn": 4.63}, "net_spin_moment_μB_per_formula_unit": 5.0}, "list_of_orders": [{"order": "the ground state's order (spins opposed in none of the Mn2–Mn2 pairs at 4.15 Å and all of the Mn1–Mn2 pairs at 7.27 Å)", "energy_meV_per_magnetic_atom": -0.8}, {"order": "spins opposed in none of the Mn2–Mn2 pairs at 4.15 Å and half of the Mn1–Mn2 pairs at 7.27 Å", "energy_meV_per_magnetic_atom": -0.4}, {"order": "spins opposed in 1/3 of the Mn2–Mn2 pairs at 4.15 Å and none of the Mn1–Mn2 pairs at 7.27 Å", "energy_meV_per_magnetic_atom": -0.4}, {"order": "parallel spins", "energy_meV_per_magnetic_atom": 0}, {"order": "spins opposed in all of the Mn2–Mn2 pairs at 4.15 Å and half of the Mn1–Mn2 pairs at 7.27 Å", "energy_meV_per_magnetic_atom": 0.3}]}, "ground_state": {"method": "r²SCAN+U+rVV10", "program": "dft", "energy_above_hull_meV_per_atom": 0}, "notes_on_the_results": {"notes": ["By their coarse meshes of k-points, the list's energies can be several meV off.", "The magnetic order is undecided, since the lowest states are too close to rank with confidence. One of them has opposed spins and no net moment, and the values are for another. Spins are parallel out to 7.18 Å, and opposed in all of the Mn1–Mn2 pairs at 7.27 Å and in all of the Mn2–Mn3 pairs at 7.27 Å.", "This is the lowest state found from 35 collinear starts. The list's distances and energies, per Mn, are from rougher runs with fewer k-points, on the structure relaxed from parallel spins. With the full k-points, and relaxed only where that promised a gain, this state lies 0.8 meV per Mn below parallel spins. Relaxing this order promised next to no gain, so its structure is the one to which the parallel start relaxed. In the rougher runs, an opposed order at 0.0 meV per Mn has a gap in r²SCAN+U+rVV10 that is 0.36 eV wider than parallel spins'. The list leaves out further states, from −0.2 up.", "The ground state's band edges weren't searched for again with spin–orbit coupling, so its gap with that may be too wide."]}}